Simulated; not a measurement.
{"formula": "Tl4CdI6", "space_group": "P4/mnc", "property": "relaxed structure and ground state", "method": {"name": "vdW-DF2", "program": "VASP 6.6.1", "in_general": "The crystal is relaxed with density functional theory in VASP, a plane-wave PAW code, using vdW-DF2, a nonlocal van der Waals functional, with spin. DFT starts from a learned potential's guess (PET-MAD or PET-OMat) where that lies near the starting structure, and from the starting structure too where the guess goes far. A few collinear magnetic orders are tried wherever a moment survives, and the relaxation keeps the starting symmetry unless such an order lowers it. All this is at 0 K, for perfectly ordered crystals, without zero-point energy, spin–orbit coupling or a Hubbard U. VASP gives the energies, forces and stresses, and our own optimiser moves the atoms and the cell, with the stress corrected for the finite cutoff.", "caveats": ["Spin–orbit coupling, which is left out, may narrow this gap. In our tests on 202 insulators with thallium, pooled over methods from PBE and r²SCAN to hybrids and G₀W₀, it took 0.15 eV off the gap in the median, and up to 1.0."]}, "values": {"volume_Å3_per_atom": 43.12, "density_g_per_cm3": 5.92, "formation_energy_eV_per_atom": -0.721, "band_gap_eV": 1.79, "least_direct_gap_eV": 1.79, "magnetic_order": "none"}, "structure": {"cell": {"a": 9.755, "c": 9.968}, "sites": [["Tl", "8g", 0.1528, 0.6528, 0.25], ["Cd", "2a", 0, 0, 0], ["I", "4e", 0, 0, 0.2922], ["I", "8h", 0.134, 0.3158, 0]], "relaxed_in": "vdW-DF2", "starting_structure": "a measured one from the Crystallography Open Database", "before_relaxation": {"space_group": "P4/mnc", "cell": {"a": 9.229, "c": 9.605}, "sites": [["Tl", "8g", 0.1466, 0.6466, 0.25], ["Cd", "2a", 0, 0, 0], ["I", "4e", 0, 0, 0.289], ["I", "8h", 0.1411, 0.3157, 0]]}}, "measured": ["Measured at an unlisted temperature: a = 9.229 Å and c = 9.605 Å (Wang et al., Crystal Growth & Design, 2014; COD 4510234). The relaxed volume is 15.9% larger. In the measured cell, the relaxed fractional coordinates put every atom within 0.09 Å of its measured place."], "notes_on_the_results": {"notes": ["Relaxed Tl₄CdI₆: space group P4/mnc, 22 atoms in the primitive cell, 43.12 Å³ per atom, 5.92 g/cm³", "Neighbours: Tl has 8 I at 3.61 to 4.13 Å. Cd has 6 I (2 at 2.91 and 4 at 3.35 Å, the nearest two 180° apart) [CdI₆ octahedron, uneven bonds]. I1 has 1 Cd at 2.91 Å and 4 Tl at 3.72 Å. I2 has 1 Cd at 3.35 Å and 6 Tl (2 at 3.61, 2 at 3.76 and 2 at 4.13 Å).", "Formation energy: −0.721 eV per atom, from hcp Tl (space group P6_3/mmc), hcp Cd (space group P6_3/mmc) and solid I₂ (space group Cmce).", "Magnetism: no moments survive from a start with parallel spins.", "Band gap (vdW-DF2): 1.79 eV, direct, at Γ. Spin–orbit coupling, which is left out, may narrow this gap. In our tests on 202 insulators with thallium, pooled over methods from PBE and r²SCAN to hybrids and G₀W₀, it took 0.15 eV off the gap in the median, and up to 1.0."]}, "run_times": {"this_calculation": ["VASP, vdW-DF2 single point (22 atoms, 8 k-points, spin-polarised, light settings): 1.9 min on 32 vCPUs (AMD EPYC).", "The learned potential PET-OMat, finite-difference Hessian to precondition DFT's relaxation, 2 runs (22 atoms): 9 to 12 s each on 4 vCPUs (Intel Xeon).", "VASP, vdW-DF2 relaxation, 2 runs (22 atoms): 5.3 min (3×3×3 k-mesh, 3 steps) and 9.1 min (8 k-points, 6 steps) on 32 vCPUs (AMD EPYC).", "VASP, vdW-DF2 single point with band energies (22 atoms, 3×3×3 k-mesh, bands at 33 k-points): 4.8 min on 32 vCPUs (AMD EPYC).", "Together these used 11 vCPU-hours."]}}